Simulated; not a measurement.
{"formula": "Co2VGa", "space_group": "P4/mmm", "property": "magnetic ordering temperature, exchange couplings and magnons", "method": {"name": "r²SCAN linear response, with a classical Monte Carlo", "program": "The DFT code and UppASD 6.0.2"}, "notes": ["The spins are turned slightly, with all the electrons free to relax, and the energy is mapped on E = −Σ J e·e over pairs of unit vectors, so a positive J favours parallel spins.", "The model leaves out anisotropy, which can hold a collinear order against a small gain.", "The Curie–Weiss temperature is much rougher than an ordering temperature, and can have the wrong sign where couplings compete.", "A coupling's neighbours are the number of such pairs that an atom of its first site has, on average.", "The remaining notes are on the crystal's structure and ground state.", "r²SCAN puts the magnetic metals Cr, Fe and Co too low in energy beside many of their compounds, so one that has been made can seem unstable, most of all where that element is among its competing phases.", "r²SCAN can give a metal moments that are too large, or that the real one lacks, and can choose the wrong order."], "caution": "Some of these results are doubtful; see the notes after them.", "structure": {"cell": {"a": 2.894, "c": 5.663}, "sites": [["Co", "2g", 0, 0, 0.2394], ["V", "1c", 0.5, 0.5, 0], ["Ga", "1d", 0.5, 0.5, 0.5]], "relaxed_in": "r²SCAN", "starting_structure": "a calculated one from the Open Quantum Materials Database"}, "values": {"curie_temperature_K": null, "mean_field_temperature_K": null, "curie_weiss_temperature_K": 366, "model_keeps_the_order": false, "magnon_bandwidth_meV": null, "mean_spins_with_what_they_induce_μB": {"Co": 1.09}, "chief_couplings": [{"pair": "Co–Co", "distance_Å": 2.71, "neighbours": 1, "J_meV": -7.2}, {"pair": "Co–Co", "distance_Å": 2.89, "neighbours": 4, "J_meV": 3.6}, {"pair": "Co–Co", "distance_Å": 2.95, "neighbours": 1, "J_meV": 77.7}, {"pair": "Co–Co", "distance_Å": 3.97, "neighbours": 4, "J_meV": 1.0}, {"pair": "Co–Co", "distance_Å": 4.09, "neighbours": 4, "J_meV": -2.8}, {"pair": "Co–Co", "distance_Å": 4.13, "neighbours": 4, "J_meV": -4.7}, {"pair": "Co–Co", "distance_Å": 5.79, "neighbours": 4, "J_meV": 4.7}]}, "measured": ["Measured on Co2VGa (L2_1, Fm-3m): Curie-Weiss temperature 360 K."], "ground_state": {"method": "r²SCAN", "program": "dft", "energy_above_hull_meV_per_atom": 93, "magnetic_order": "ferromagnetic"}, "notes_on_the_results": {"notes": ["In this calculation it is a metal. The moment on V (0.13 μB) counts as induced, and not as a spin. Induced moments are by Hirshfeld's partitioning.", "All of one atom's couplings add up to: Co +94.7 meV. The model fades them out between 12 and 24 Å, and each sum is of the faded ones, though the chief couplings are given whole.", "Cooled in UppASD, the model ends in another collinear order, 11 meV per spin below this order. That gain is 19.1% of the cooled state's energy. In that state the Co–Co pairs at 4.09 Å that are parallel in this order have a mean cosine of −1.00, and the Co–Co pairs at 4.13 Å that are parallel in this order have a mean cosine of 0.00.", "In a classical Monte Carlo (UppASD) the cooled state orders at 221 K, against 453 K in mean field. Since that state isn't the collinear order that was calculated, neither of its temperatures is given as a value. Couplings from small turns may not hold so far from the calculated order, so they suggest only that turning some spins would lower it. Moments this small change their size as they turn, which the model leaves out, so the temperatures may be wrong by a factor of two or more.", "The response is on a k-mesh of 1,728 points, with a smearing of 0.1 eV.", "A metal's distant couplings converge slowly. In our test on 142 metals of up to 16 atoms, by the force theorem, a k-mesh 1.5 times as fine, with the couplings faded out by 36 Å, changed the mean-field temperature by a median 1%. It changed those stiffnesses and magnon speeds that we would give as values by a median 3%, and one in ten by over 14%, and it reversed the order's stability against small turns in 9 of the metals.", "The remaining notes are on the crystal's structure and ground state.", "The crystal's relaxation moved far from the starting structure.", "The crystal lies 93 meV per atom above another structure of this formula, a measured one (COD 1524871) in space group Fm-3m."]}, "run_times": {"this_property": ["r²SCAN single point (4 atoms, 294 k-points, spin-polarised, light settings): 8 s on 4 vCPUs (Intel Xeon).", "r²SCAN single point with exchange couplings (4 atoms, 1,728 k-points, spin-polarised): 8.3 min on 4 vCPUs (Intel Xeon).", "UppASD, classical Heisenberg Monte Carlo temperature scan with the model's ground state (2 spins and 2,444 couplings per cell, supercells of some thousands of spins): 9.2 min on 4 vCPUs (AMD EPYC).", "Together these used 70 vCPU-minutes."]}}